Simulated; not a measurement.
{"formula": "Ba3YPt2O9", "space_group": "P-3m1", "property": "orbital make-up of the electronic states", "method": {"name": "r²SCAN, with Löwdin's projections of the states", "program": "our DFT code", "known_error": "In our tests on 61 crystals, our DFT code and VASP agreed within 0.05 eV on a centre and 1 point on a share nine times in ten, but another choice of orbitals often changes a share by 10 to 60% of itself, and typically moves a centre by 0.1 eV, or by 0.3 for an early metal's d and 0.7 for a metal's p."}, "notes": ["Our DFT code projects the states on free atoms' orbitals, made orthogonal by Löwdin's method, and our own script averages over energy, so counts and shares are approximate.", "A shell's centre is the mean energy of the middle 80% of its filled states, over all its element's atoms, and its marks are the means around their 10% and 90% points. Its count includes its share of the bonds, so a formally empty shell has one too.", "What a shell has below the lowest energy that is counted, as in the 2s bands of N, O and F, is left out, so its count can be short.", "Energies are from the Fermi level, and states are counted down to −12 eV, or −17 for Ba 5p. A shell may have gaps between its marks, so its centre is a mean and needn't be a level. Weight in a distant band can pull a mark far out, and the centre too.", "Densities of states are of both spins, and are converged to about 5%, except beside narrow peaks and in dips. Those at the Fermi level are averaged over about 0.1 eV, so beside a steep edge they take in its tail.", "The rest of the states lies in shells that aren't named, such as most elements' outer s, or in no orbital, as between the atoms. Most metals' empty p shells aren't projected on, so their neighbours' counts and shares take in part of that weight.", "The empty d shell of Ba is projected on for the shares, and not for the counts.", "The d shells of Ba and Y are wide enough to take in part of the neighbours' states, so their weight in the filled states and at the Fermi level can be too high.", "These states are calculated without spin–orbit coupling, which would split Ba 5p and Pt 5d.", "The remaining notes are on the crystal's structure and ground state.", "Without a U, r²SCAN can turn an insulating oxide or halide with moments into a metal.", "r²SCAN can give a metal moments that are too large, or that the real one lacks, and can choose the wrong order."], "caution": "The crystal's structure or ground state is in some doubt; see the notes after the results.", "values": {"filled_shells": {"Ba 5p": {"electrons_per_atom": 5.9, "centre_eV": -11.25, "lower_mark_eV": -11.5, "upper_mark_eV": -10.2}, "Y 4d": {"electrons_per_atom": 1.4, "centre_eV": -3.55, "lower_mark_eV": -8.0, "upper_mark_eV": -1.5}, "Pt 5d": {"electrons_per_atom": 7.4, "centre_eV": -4.36, "lower_mark_eV": -6.8, "upper_mark_eV": -0.4}, "O 2p": {"electrons_per_atom": 5.1, "centre_eV": -2.85, "lower_mark_eV": -6.0, "upper_mark_eV": -0.8}}, "states_at_the_fermi_level_per_eV_per_atom": 0.56, "mean_states_per_eV_per_atom_in_ranges_from_the_fermi_level": {"−1.5 to 0 eV": 0.64, "−0.3 to 0 eV": 0.81, "0 to 0.3 eV": 0.22, "0 to 1.5 eV": 0.062}, "shares_at_the_fermi_level_percent": {"O 2p": 55, "Pt 5d": 38, "Ba 5d": 3, "Y 4d": 1, "the rest": 3}, "states_at_the_fermi_level_per_eV_per_atom_of_its_element": {"Ba 5d": 0.09, "Y 4d": 0.058, "Pt 5d": 1.57, "O 2p": 0.51}}, "structure": {"cell": {"a": 5.841, "c": 7.192}, "sites": [["Ba", "1a", 0, 0, 0], ["Ba", "2d", "1/3", "2/3", 0.3204], ["Y", "1b", 0, 0, 0.5], ["Pt", "2d", "1/3", "2/3", 0.8372], ["O", "3e", 0.5, 0, 0], ["O", "6i", 0.1759, 0.8241, 0.6791]], "relaxed_in": "r²SCAN", "starting_structure": "a calculated one from the Alexandria database"}, "ground_state": {"method": "r²SCAN", "program": "our DFT code", "energy_above_hull_meV_per_atom": 49, "magnetic_order": "ferromagnetic"}, "notes_on_the_results": {"notes": ["Within 1.5 eV of the Fermi level the density of states, per eV and atom and averaged over about 0.1 eV, is highest (0.92) at −0.25 eV. It stays above half of that from −0.68 to +0.08 eV. Unaveraged, it is under 0.002, as in a gap or a very light band, from about +0.18 to +1.28 eV.", "The remaining notes are on the crystal's structure and ground state.", "The Pt ions lie on a symmetry axis and, by a rough count from the net moment, may have their d level partly filled. Uniform strains that split it led to no clearly lower state, but no run started from a Jahn–Teller distortion that alternates from ion to ion. So r²SCAN could have missed a gap that needs such a distortion, or an order of the orbitals or charges.", "The ground state's Fermi level lies about 0.2 eV below a gap of about 1.1 eV, with 1 hole between them for every 15 atoms.", "The moments vanish in a run with spin–orbit coupling, so the magnetic order that is given may exist only without it."]}, "run_times": {"this_property": ["Our DFT code, r²SCAN single point with density of states, 2 runs (15 atoms, 245 k-points, 1,521-point k-mesh for the density of states, spin-polarised): 51 to 72 s each on 16 vCPUs (AMD EPYC).", "Of these, the runs added for the analysis of the shells (methods run: r²SCAN) used 19 vCPU-minutes.", "Of these, the runs added for the analysis of the Fermi level (methods run: r²SCAN) used 14 vCPU-minutes.", "A calculation may also rest on runs that weren't added for it."]}}